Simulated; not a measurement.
{"formula": "SiO2", "space_group": "C222_1", "property": "point defect", "of": {"defect": "As on Si's site"}, "method": {"name": "r²SCAN supercell at one k-point, searched from several starting structures in PBEsol, corrected for its size, and set against HSE06's band edges", "program": "VASP 6.6.1, with our DFT code for the band edges and the permittivity, and pydefect 0.10.1 for the correction"}, "notes": ["Charges from +1 to −1 were calculated, in a supercell of 48 atoms whose images lie 9.6 Å apart. There, at one mean-value k-point, away from Γ, VASP relaxed twelve defect structures with PBEsol, and then, with r²SCAN, the best at each charge that the defect held. A relaxation stops, often at its first step in the second functional, once it is predicted to gain under 4 meV more in the first or 8 meV in the second, and that gain is counted. One that runs out of steps may have up to 50 meV left. The size correction (after Kumagai and Oba) uses a static permittivity of 3.8 to 3.9 by axis. Of two sites it is on the one that is lowest at a charge of +1, by 0.02 eV in PBEsol. Its other charges were started only there, and on another site its levels may differ.", "Only the nearest neighbours are listed, so longer bonds may be left out.", "The remaining notes are on the crystal's structure and ground state.", "The gap in r²SCAN is typically 20 to 30% too narrow, by our tests."], "caution": "Some of these results are doubtful; see the notes after them.", "values": {"stable_charges": null, "transition_levels": null, "formation_energy_with_fermi_level_at_valence_band_top_eV": null, "formation_energy_with_fermi_level_in_mid_gap_eV": null}, "structure": {"cell": {"a": 4.933, "b": 8.82, "c": 8.209}, "sites": [["Si", "8c", 0.0906, 0.1639, 0.4372], ["O", "4a", 0.809, 0, 0], ["O", "4b", 0, 0.1542, 0.25], ["O", "8c", 0.161, 0.2181, 0.9515]], "relaxed_in": "r²SCAN", "starting_structure": "a calculated one from the Materials Project"}, "ground_state": {"method": "r²SCAN", "program": "our DFT code", "energy_above_hull_meV_per_atom": 9, "magnetic_order": "none"}, "notes_on_the_results": {"notes": ["The band edges are HSE06's, by our DFT code, 7.5 eV apart. Aligned by the mean electrostatic potential, HSE06's valence-band top lies 0.88 eV below r²SCAN's, and its conduction-band bottom 0.27 eV above r²SCAN's, whose gap is 6.34 eV with the supercell's settings. Unless it is said below, a deep level stays put while those edges move, so its depth changes by that edge's shift.", "The defect's levels aren't settled, since at a charge of −1 the whole cell rearranged. Started from the same rearrangement, the perfect supercell gains nothing that matters in PBEsol, so the rearrangement is the defect's own, and reaches too far for this cell.", "The study goes on without counting those runs of the defect, so none of the numbers below is settled. That leaves no calculated state at a charge of −1, though one there may be stable. It may lie far lower, so any formation energy below may be far too high, and any charge beyond those that were calculated is a guess. As the Fermi level rises through the gap, the defect's charge goes from +1 to 0. (+1/0) lies 4.05 eV above the valence-band top and 3.44 eV below the conduction-band bottom. A missing state could only deepen the donor level.", "At a charge of +1, it has 4 O at 1.68 Å, where Si had 4 O at 1.61 Å. At a charge of 0, with one unpaired electron and 86% of the atoms' spin on one As and two O, it has 4 O at 1.73 to 1.86 Å, where Si had 4 O at 1.61 Å, and lies 0.4 Å off the site.", "Formation energy, not settled: 1.77 eV with the Fermi level in mid-gap (−1.98 eV at the valence-band top and 2.08 eV at the conduction-band bottom), under the conditions of growth that favour the defect most, with chemical potentials, counted from the elements at 0 K, of −1.51 eV for As and −6.84 eV for Si, in equilibrium with solid AsO₂ from the Materials Project. Where the energy is below zero, the defect would form until it had moved the Fermi level.", "At a charge of 0 the defect can capture a hole from the valence-band top, which frees 4.05 eV. Its luminescence isn't settled, since its levels aren't, so these numbers are only for information. The atoms then move, by 6.6 amu^½ Å in mass-weighted distance, and give 2.44 eV to phonons, so the emission peaks at 1.61 eV. Of that relaxation, 0.42 eV is the correction for the cell's size, mostly for the ions' polarisation beyond it. The motion and its forces are only those within the cell. By the forces that set off that motion, the phonons' mean energy is 66 meV, and so the Huang–Rhys factor is 37. That makes the band 0.94 eV wide at half its height in the cold, and 1.02 eV at 300 K. The two states' parabolas cross 0.27 eV up, which is the classical barrier to capture without light. Any error in HSE06's gap passes into these energies.", "At a charge of −1 at least one starting structure didn't settle, or rearranged the whole cell, and is left out.", "These further numbers aren't settled. A state at a charge of −1 isn't counted, since the whole cell rearranged. If it is counted, then by r²SCAN's own states, at +1, 0 and −1, (+1/−1) lies 3.61 eV below the conduction-band bottom.", "The remaining notes are on the crystal's structure and ground state.", "The crystal's relaxation began in space group P2_1 with 12 atoms in the primitive cell, and ended within 0.03 Å of the higher symmetry of space group C222_1.", "The crystal lies 9 meV per atom above another structure of this formula, a measured one (COD 9005017) in space group P3_221."], "on_the_method": {"known_error": "Twenty donors' levels were 0.15 eV from measured ones on average, but the seven deeper than 0.1 eV were 0.4 off and the worst 1.4; formation energies were 0.5 eV off for Schottky and Frenkel pairs, nearly all in halides, and a like calculation of neutral oxygen vacancies was 0.8 eV off."}}, "run_times": {"this_property": ["Our DFT code, r²SCAN single point, 2 runs (12 atoms): 14 s (48 k-points) and 34 s (256 k-points) on 4 vCPUs (AMD EPYC).", "Our DFT code, HSE06 single point with band energies (12 atoms, 32 k-points, bands at 1 k-point): 30 s on 16 vCPUs (AMD EPYC).", "Our DFT code, r²SCAN single point with band energies (12 atoms, 108 k-points, bands at 4 k-points): 21 s on 4 vCPUs (AMD EPYC).", "Our DFT code, r²SCAN DFPT Γ-point phonons, permittivity and Born charges with their ground state (12 atoms, 48 k-points, further k-points of its own for the field's response): 19 s on 16 vCPUs (AMD EPYC).", "pydefect, finite-size charge corrections, 13 runs: 2 to 3 s each on 4 vCPUs (AMD EPYC), summing to 28 s.", "Its runs, timed or not, include those on the perfect crystal, and any on an element, but not those behind its hull of competing phases."]}}